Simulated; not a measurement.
{"formula": "NaCaB5O6(OH)6·5H2O", "space_group": "P-1", "property": "the elastic constants, and the bulk, shear and Young's moduli, in a hybrid", "method": {"name": "small strains in a hybrid, starting from the crystal as relaxed in r²SCANh", "program": "dft", "run_in": "r²SCANh", "as_run": ["The DFT code strained the relaxed crystal in r²SCANh. Its stresses are corrected for a coarse k-mesh by runs of r²SCAN."], "in_general": "The crystal is strained slightly along each independent direction, in the hybrid that relaxed it and its own magnetic order. Each cell's atoms are relaxed on a coarse k-mesh, and r²SCAN's change of stress on a fine one corrects for that, except in a magnetic or correlated insulator, or where a strain nearly closes r²SCAN's gap. The moduli are Hill's means at 0 K. The DFT code relaxes the crystal and each strained cell's atoms, and gives the stresses. Our own scripts combine them and fit the constants."}, "notes": ["The DFT code strained the relaxed crystal in r²SCANh. Its stresses are corrected for a coarse k-mesh by runs of r²SCAN."], "values": {"bulk_modulus_in_GPa": 39, "shear_modulus_in_GPa": 19, "Young's_modulus_in_GPa": 48}, "structure": {"cell": {"a": 6.603, "b": 8.739, "c": 12.747, "alpha": 105.22, "beta": 90.38, "gamma": 108.94}, "sites": [["Na", "2i", 0.2456, 0.4743, 0.0011], ["Ca", "2i", 0.3035, 0.1417, 0.5261], ["H", "2i", 0.0296, 0.7873, 0.552], ["H", "2i", 0.0914, 0.5798, 0.8415], ["H", "2i", 0.0694, 0.0819, 0.7091], ["H", "2i", 0.0979, 0.1001, 0.9189], ["H", "2i", 0.1253, 0.1459, 0.1108], ["H", "2i", 0.1162, 0.3963, 0.3232], ["H", "2i", 0.1336, 0.821, 0.8162], ["H", "2i", 0.1883, 0.4323, 0.6314], ["H", "2i", 0.2981, 0.0735, 0.7296], ["H", "2i", 0.3351, 0.1888, 0.9719], ["H", "2i", 0.287, 0.5795, 0.4774], ["H", "2i", 0.3231, 0.8022, 0.0903], ["H", "2i", 0.3282, 0.7954, 0.9645], ["H", "2i", 0.4332, 0.5334, 0.6425], ["H", "2i", 0.3965, 0.3621, 0.8033], ["H", "2i", 0.494, 0.4451, 0.1788], ["B", "2i", 0.101, 0.6517, 0.2278], ["B", "2i", 0.2179, 0.7647, 0.4265], ["B", "2i", 0.213, 0.1892, 0.2752], ["B", "2i", 0.332, 0.9499, 0.2993], ["B", "2i", 0.4274, 0.8237, 0.7703], ["O", "2i", 0.0028, 0.4806, 0.8625], ["O", "2i", 0.0616, 0.1129, 0.1737], ["O", "2i", 0.0729, 0.8409, 0.4938], ["O", "2i", 0.0902, 0.6279, 0.3295], ["O", "2i", 0.1522, 0.317, 0.353], ["O", "2i", 0.1878, 0.1893, 0.9804], ["O", "2i", 0.2092, 0.8008, 0.2093], ["O", "2i", 0.2107, 0.0643, 0.3312], ["O", "2i", 0.2225, 0.1449, 0.7117], ["O", "2i", 0.2409, 0.7617, 0.8165], ["O", "2i", 0.3232, 0.4296, 0.6025], ["O", "2i", 0.3341, 0.7, 0.4916], ["O", "2i", 0.379, 0.8983, 0.3934], ["O", "2i", 0.3907, 0.7698, 0.0236], ["O", "2i", 0.4323, 0.2632, 0.2412], ["O", "2i", 0.4656, 0.9685, 0.742], ["O", "2i", 0.4829, 0.4657, 0.8567]], "relaxed_in": "r²SCANh", "starting_structure": "a measured one from the Crystallography Open Database"}, "notes_on_the_results": {"notes": ["Elastic constants in GPa (atoms relaxed under strains of about 1%, x along a and y in the plane of a and b): C₁₁ = 82.1, C₁₂ = 18.6, C₁₃ = 20.1, C₂₂ = 83.0, C₂₃ = 24.7, C₃₃ = 67.0, C₄₄ = 18.3, C₅₅ = 14.3, C₆₆ = 13.1, C₁₄ = 1.5, C₁₅ = 0.4, C₁₆ = 2.6, C₂₄ = −5.0, C₂₅ = 1.3, C₂₆ = 6.1, C₃₄ = −0.1, C₃₅ = −0.1, C₃₆ = 4.0, C₄₅ = 3.7, C₄₆ = 1.7, C₅₆ = −0.7.", "A polycrystal, by Hill's mean: bulk modulus 39.0 GPa, shear modulus 18.8 GPa, Young's modulus 48.5 GPa, Poisson's ratio 0.29.", "Held at r²SCANh's lattice and not its own, and with its atoms relaxed, r²SCAN gives a bulk modulus of 39.9 GPa and a shear modulus of 18.8 GPa."]}, "run_times": {"this_calculation": ["r²SCAN relaxation in a fixed cell for the elastic constants, 13 runs (80 atoms, 30 k-points): from 42 s to 1.8 min (both of those: 7 steps) on 16 vCPUs, summing to 16 min.", "r²SCANh relaxation in a fixed cell for the elastic constants, 12 runs (80 atoms, 4 k-points): from 23 s (4 steps) to 40 s (5 steps) on 16 vCPUs, summing to 6.2 min.", "r²SCAN single point for the elastic constants, 12 runs (80 atoms, 4 k-points): 14 to 23 s each on 4 vCPUs (AMD EPYC), summing to 3.9 min.", "r²SCAN single point for the elastic constants, 12 runs (80 atoms, 30 k-points): 12 to 32 s each on 16 vCPUs, summing to 3.1 min.", "Together these used 6.9 vCPU-hours."]}}